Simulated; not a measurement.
{"formula": "LiPuCo2P2", "space_group": "P-3m1", "property": "band gap", "method": {"name": "HSE06, without phonons or spin–orbit coupling", "program": "dft", "known_error": "In our tests HSE06 closed several narrow gaps, of up to 0.3 eV, and an optical one of 0.75 eV. A zero can also be false where the real crystal has a lower symmetry."}, "notes": ["The remaining notes are on the crystal's structure and ground state.", "r²SCAN puts the magnetic metals Cr, Fe and Co too low in energy beside many of their compounds, so one that has been made can seem unstable, most of all where that element is among its competing phases.", "A partly filled 5f shell has several states in r²SCAN, and a calculation can end in one that is up to 0.1 eV per atom above the lowest, with another gap and another ranking of the magnetic orders. In our tests, r²SCAN's volumes for metals with moments on plutonium ran from 6% too small to 10% too large.", "The ground state's moments on plutonium are the spins alone, without the orbital moments that spin–orbit coupling brings. The real moments on plutonium, and their order, may be quite different, and in many such metals they vanish.", "DFT can miss strong correlation in the 5f bands of plutonium, so the real states at the Fermi level may be quite different.", "r²SCAN can give a metal moments that are too large, or that the real one lacks, and can choose the wrong order."], "caution": "Some of these results are doubtful; see the notes after them.", "values": {"band_gap_eV": 0.0}, "structure": {"cell": {"a": 3.802, "c": 6.479}, "sites": [["Li", "1a", 0, 0, 0], ["Pu", "1b", 0, 0, 0.5], ["Co", "2d", "1/3", "2/3", 0.1292], ["P", "2d", "1/3", "2/3", 0.7857]], "relaxed_in": "r²SCAN", "starting_structure": "a calculated one from the Alexandria database"}, "ground_state": {"method": "r²SCAN", "program": "dft", "energy_above_hull_meV_per_atom": 10, "band_gap_eV": 0.0, "band_gap_with_spin_orbit_eV": 0.0, "magnetic_order": "antiferromagnetic"}, "notes_on_the_results": {"notes": ["HSE06's state is the lower of two that were found with the d or f orbitals filled differently, by 7 meV per atom.", "The moments change markedly in HSE06: one on Co is 1.29 μB, against 0.08 μB in r²SCAN.", "The remaining notes are on the crystal's structure and ground state.", "In its magnetic order, a distortion strains the crystal by up to 0.5%, which is averaged out in the structure that is given."]}, "run_times": {"this_property": ["HSE06 single point with band energies, 2 runs (12 atoms, 108 k-points, bands at 8 k-points, spin-polarised): 29 to 71 min each on 16 vCPUs (Intel Xeon).", "PBEsol+U single point, 4 runs (12 atoms, 16 k-points, spin-polarised): 11 s to 1.7 min each on 4 vCPUs (Intel Xeon), summing to 4.0 min.", "PBEsol+U search for the lowest filling of the orbitals (12 atoms, 16 k-points, spin-polarised, light settings): 2.6 min on 4 vCPUs (Intel Xeon).", "HSE06 single point with band energies, with its SCF unconverged, 4 runs (12 atoms, 108 k-points, bands at 8 k-points, spin-polarised): 59 s to 4.3 min each on 16 vCPUs, summing to 11 min.", "Together these used 30 vCPU-hours."]}}